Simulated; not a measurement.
{"material": "amorphous SiO₂/largely crystalline HfO₂ with an oxide layer of 50% Nb and 50% Sc", "family": "dipole layers between amorphous silica and largely crystalline hafnia", "design": {"dopant": "Sc", "codopant": "Nb", "share": 50}, "added_cations_1e14_per_cm2": {"Nb": 3.63, "Sc": 3.63}, "method": "Learned potentials made this structure. NEP89 quenched the two films, and PET-MAD relaxed them, and then, with every mass set to 25 u, melted the middle of the stack at 5000 K, held it at 3200 K for 4.5 ps, cooled it to 1400 K in 9 ps and then to 100 K, and relaxed it. r²SCAN at 500 eV (PAW, Γ point, dipole correction) then relaxed it for up to 12 steps, towards 0.12 eV/Å. Atoms tagged 0 stayed where the potentials put them, and those tagged 2 moved as one body. The undoped stacks' and crystalline oxides' values were calculated beforehand in the DFT code, with the same PAW files. A threshold shift is the vacuum step of a blank, which is the same stack with a layer of HfO₂, less this stack's.", "check_against_measurements": "This method missed its check: for six elements, differences between mean shifts were 0.32 V off, where 0.25 was allowed and predicting no change gives 0.44. That supports a large change's direction, and not its size. The other quantities are unchecked. No measured shift was compared for Nb. Measured with Sc alone, in other stacks: −0.05 V for a whole film of its oxide, with fixed charge taken out (Adachi et al., ECS Transactions 11(4), 157, 2007).", "limits": "There is no silicon channel, gate metal or fixed charge, and the layer was put at the interface by hand. The potentials have no explicit long-range electrostatics. PET-MAD's energies favour large dipoles more than r²SCAN's do, so it probably exaggerates differences between layers. The slab's free faces can set its gap. The melt's height is fixed by an assumed volume for each oxide, which the added thickness mostly repeats.", "note": "This is one small glass. Its step scatters from glass to glass by 0.6 to 1.2 V, depending on the layer, so only the mean of many is a prediction. A state's shares are as the DFT code divides it among the atoms, and another division would give other shares.", "zero_of_the_shifts": "The blank only adds HfO₂ to HfO₂, which should shift nothing, yet its vacuum step lies 0.26 ± 0.05 V from that of the stack with no layer, for an unknown cause. So the zero of these shifts is unsure by about that much, and those from the blank were mostly more negative than the measured ones. This layer's mean shift is negative from the blank and positive from the stack with no layer, so the calculation doesn't show which way it moves a threshold.", "threshold_shift_of_all_cells_V": {"mean": -0.1, "standard_error": 0.065, "cells": 128, "mean_from_the_stack_with_no_layer": 0.164}, "r2SCAN": {"vacuum_step_hafnia_less_silica_eV": -1.839, "slab_gap_eV": 3.373, "highest_filled_state_shares": {"Si": 0.01, "O": 0.95, "Hf": 0.01, "Sc": 0.02, "Nb": 0.01}, "lowest_empty_state_shares": {"Si": 0.0, "O": 0.33, "Hf": 0.06, "Sc": 0.02, "Nb": 0.6}, "threshold_shift_V": 0.007, "largest_force_left_eV_per_angstrom": 0.097, "dopants": {"Nb": {"effective_coordination_number": 4.95, "oxygen_bond_angstrom": 1.967, "share_of_its_oxygens_on_Si": 0.09, "share_of_its_oxygens_on_Hf": 0.86}, "Sc": {"effective_coordination_number": 5.19, "oxygen_bond_angstrom": 2.115, "share_of_its_oxygens_on_Si": 0.18, "share_of_its_oxygens_on_Hf": 0.73}}, "Si_O_Si_bridges": 44, "oxygens_on_one_Si": 8, "O_O_bonds": 0}, "structure_from_the_learned_potentials": {"cell_angstrom": [10.5, 10.5, 29.0], "elements": "Si O O O O Si O Si O O O O O O O O Si O O O O Si Si O Si Si Si Si O O O O O O O O O Si O O O Si Si O O O Si O Si Si Si Si O O Si O O O O O O O Si Si O O Si Si O Si O O Hf O O O Hf O O Hf O Hf Hf Hf O O O Hf Hf Hf O O O O O O O O O O O Hf O Hf Hf O O O Hf Hf O Hf O Hf O O O O O Hf Hf O O O O O Hf O O O O Hf Hf O Hf O O O O O O O Hf Hf O Sc Nb O O Nb Sc Sc O Nb O O O O Sc O O O O O O Nb O O", "tags": "111110011001101000000000011101110111111111001001100110110110101100000001212111111121211212121212122122221121111111212222212221112212211122221222111111111111111111111111", "positions_angstrom": [[2.564, 0.136, 11.202], [6.648, 4.376, 11.723], [8.522, 9.736, 13.197], [2.217, 9.405, 12.272], [3.997, 0.004, 10.405], [8.188, 0.898, 6.826], [1.486, 5.811, 5.177], [5.543, 1.077, 13.202], [0.075, 7.472, 12.041], [5.612, 6.841, 7.174], [10.018, 4.666, 8.436], [8.251, 3.349, 9.922], [7.997, 7.19, 12.905], [2.063, 1.444, 7.797], [8.426, 9.29, 10.6], [3.98, 1.221, 5.848], [5.26, 0.381, 6.419], [0.76, 6.857, 7.492], [5.217, 0.581, 8.02], [10.128, 4.132, 5.93], [8.543, 2.496, 7.153], [6.962, 6.324, 7.972], [1.515, 7.2, 6.086], [6.756, 0.891, 6.014], [4.861, 9.972, 9.128], [1.554, 7.92, 12.57], [9.401, 2.33, 10.496], [8.183, 8.374, 14.038], [9.312, 0.175, 5.852], [1.757, 4.558, 12.138], [1.375, 2.862, 16.708], [2.631, 6.953, 11.828], [3.102, 7.544, 6.3], [8.678, 1.197, 11.365], [4.946, 2.516, 12.594], [1.33, 7.595, 18.259], [6.201, 9.352, 9.692], [0.383, 4.031, 12.76], [1.502, 10.381, 10.004], [10.328, 1.703, 9.3], [6.68, 5.487, 9.342], [5.192, 4.152, 12.385], [1.259, 4.335, 5.89], [4.125, 8.691, 8.435], [1.816, 5.586, 9.714], [7.865, 5.227, 7.107], [2.407, 1.551, 6.167], [8.798, 5.748, 10.928], [9.302, 6.464, 12.296], [0.943, 5.465, 8.313], [9.067, 4.085, 7.185], [7.696, 9.162, 9.149], [1.683, 0.734, 14.914], [0.387, 9.993, 7.716], [7.974, 10.332, 11.81], [6.4, 0.239, 12.104], [1.448, 0.438, 5.471], [2.336, 1.502, 11.998], [4.103, 4.81, 11.317], [7.754, 7.709, 8.405], [10.229, 3.138, 11.612], [8.077, 10.421, 8.171], [7.594, 4.746, 10.472], [2.613, 5.481, 11.155], [0.643, 8.482, 5.534], [5.111, 9.277, 6.095], [0.287, 9.986, 6.093], [4.492, 8.036, 6.978], [2.027, 2.975, 5.433], [0.948, 0.635, 8.717], [1.867, 4.512, 7.394], [5.153, 4.741, 13.89], [8.588, 9.656, 22.284], [4.15, 6.13, 16.405], [4.707, 9.649, 23.771], [6.372, 3.067, 16.864], [5.068, 0.822, 19.673], [3.899, 4.25, 17.979], [8.905, 9.628, 20.196], [0.329, 7.778, 16.142], [3.775, 6.094, 20.109], [5.262, 7.669, 19.636], [0.754, 0.895, 23.382], [10.3, 0.818, 19.742], [7.473, 0.907, 22.001], [1.293, 0.741, 18.098], [6.633, 7.958, 17.962], [6.005, 0.902, 23.395], [5.209, 4.481, 15.872], [3.345, 6.14, 22.29], [8.844, 6.251, 19.997], [1.898, 9.642, 23.809], [10.224, 9.826, 16.338], [4.708, 6.144, 23.772], [6.262, 5.843, 19.314], [1.9, 6.14, 23.809], [6.482, 0.712, 17.972], [7.153, 6.156, 23.823], [1.903, 2.641, 23.808], [1.497, 4.69, 18.52], [4.758, 4.4, 21.807], [0.756, 7.893, 23.386], [4.754, 0.897, 21.81], [0.755, 4.393, 23.385], [2.412, 9.431, 18.433], [4.586, 9.83, 16.113], [4.711, 2.652, 23.764], [4.065, 2.692, 15.493], [7.739, 2.494, 18.342], [8.023, 6.235, 17.832], [3.632, 2.66, 20.179], [2.396, 2.689, 18.428], [3.869, 7.86, 18.205], [10.287, 4.428, 19.734], [10.0, 0.907, 21.798], [3.869, 1.16, 18.039], [10.005, 7.901, 21.802], [4.758, 7.892, 21.812], [9.958, 9.656, 23.756], [6.004, 4.402, 23.397], [8.591, 6.156, 22.29], [3.575, 9.814, 20.07], [7.476, 7.904, 22.005], [7.154, 2.654, 23.817], [7.15, 9.654, 23.814], [0.881, 9.468, 19.847], [4.958, 4.372, 19.749], [6.134, 9.556, 19.897], [2.227, 0.892, 21.994], [9.959, 6.15, 23.763], [8.88, 2.598, 20.176], [8.589, 2.657, 22.286], [3.344, 9.643, 22.292], [2.202, 8.988, 16.394], [5.287, 1.268, 16.289], [9.259, 7.988, 18.116], [10.002, 4.404, 21.801], [2.231, 7.891, 22.0], [7.475, 4.409, 22.006], [2.227, 4.392, 21.995], [0.863, 2.614, 19.79], [9.961, 2.652, 23.758], [6.006, 7.9, 23.399], [3.343, 2.644, 22.287], [9.516, 7.882, 14.756], [0.066, 4.193, 15.952], [10.353, 7.726, 19.769], [8.826, 4.25, 18.222], [0.752, 6.226, 20.304], [3.197, 9.357, 14.727], [7.734, 9.601, 18.547], [2.681, 2.129, 13.847], [6.342, 1.266, 14.582], [0.346, 1.053, 16.254], [0.891, 3.36, 14.138], [9.882, 5.236, 13.245], [9.67, 5.985, 16.593], [4.098, 0.385, 13.683], [5.529, 7.807, 16.117], [1.625, 5.985, 16.233], [6.194, 2.679, 19.67], [9.031, 0.894, 18.208], [1.58, 8.034, 14.203], [6.975, 8.529, 15.057], [9.534, 2.34, 15.936], [2.72, 6.07, 17.713], [6.71, 5.818, 16.357], [4.261, 7.995, 14.389]]}, "structure_after_r2SCAN": {"cell_angstrom": [10.5, 10.5, 29.0], "elements": "Si O O O O Si O Si O O O O O O O O Si O O O O Si Si O Si Si Si Si O O O O O O O O O Si O O O Si Si O O O Si O Si Si Si Si O O Si O O O O O O O Si Si O O Si Si O Si O O Hf O O O Hf O O Hf O Hf Hf Hf O O O Hf Hf Hf O O O O O O O O O O O Hf O Hf Hf O O O Hf Hf O Hf O Hf O O O O O Hf Hf O O O O O Hf O O O O Hf Hf O Hf O O O O O O O Hf Hf O Sc Nb O O Nb Sc Sc O Nb O O O O Sc O O O O O O Nb O O", "tags": "111110011001101000000000011101110111111111001001100110110110101100000001212111111121211212121212122122221121111111212222212221112212211122221222111111111111111111111111", "positions_angstrom": [[2.611, 0.207, 11.176], [6.771, 4.475, 11.694], [8.677, 9.806, 13.108], [2.352, 9.415, 12.214], [4.029, 0.064, 10.386], [8.188, 0.898, 6.826], [1.486, 5.811, 5.177], [5.661, 1.089, 12.901], [0.196, 7.533, 11.741], [5.612, 6.841, 7.174], [10.018, 4.666, 8.436], [8.268, 3.34, 9.892], [8.109, 7.292, 12.625], [2.063, 1.444, 7.797], [8.537, 9.361, 10.506], [3.98, 1.221, 5.848], [5.26, 0.381, 6.419], [0.76, 6.857, 7.492], [5.217, 0.581, 8.02], [10.128, 4.132, 5.93], [8.543, 2.496, 7.153], [6.962, 6.324, 7.972], [1.515, 7.2, 6.086], [6.756, 0.891, 6.014], [4.861, 9.972, 9.128], [1.674, 7.896, 12.305], [9.498, 2.402, 10.429], [8.358, 8.379, 13.828], [9.312, 0.175, 5.852], [1.952, 4.662, 12.206], [1.654, 2.58, 16.288], [2.788, 7.009, 11.543], [3.102, 7.544, 6.3], [8.916, 1.283, 11.417], [5.103, 2.487, 12.245], [1.646, 7.439, 17.869], [6.203, 9.32, 9.672], [0.495, 4.116, 12.611], [1.512, 10.416, 10.022], [10.326, 1.714, 9.212], [6.654, 5.464, 9.308], [5.272, 4.121, 12.173], [1.259, 4.335, 5.89], [4.125, 8.691, 8.435], [1.798, 5.519, 9.705], [7.865, 5.227, 7.107], [2.407, 1.551, 6.167], [8.869, 5.811, 10.692], [9.408, 6.538, 12.034], [0.943, 5.465, 8.313], [9.067, 4.085, 7.185], [7.699, 9.166, 9.129], [1.723, 0.558, 14.612], [0.387, 9.993, 7.716], [8.152, 10.406, 11.712], [6.56, 0.254, 11.849], [1.448, 0.438, 5.471], [2.376, 1.561, 11.975], [4.203, 4.78, 11.102], [7.754, 7.709, 8.405], [10.452, 3.306, 11.348], [8.077, 10.421, 8.171], [7.654, 4.774, 10.386], [2.726, 5.47, 11.049], [0.643, 8.482, 5.534], [5.111, 9.277, 6.095], [0.287, 9.986, 6.093], [4.492, 8.036, 6.978], [2.027, 2.975, 5.433], [0.948, 0.635, 8.717], [1.867, 4.512, 7.394], [5.129, 4.625, 13.694], [8.97, 9.449, 21.895], [4.429, 6.002, 16.084], [5.09, 9.442, 23.381], [6.636, 2.883, 16.542], [5.447, 0.643, 19.297], [4.182, 4.088, 17.612], [9.282, 9.415, 19.83], [0.596, 7.616, 15.748], [4.115, 5.902, 19.726], [5.568, 7.504, 19.268], [1.136, 0.687, 22.992], [10.656, 0.608, 19.383], [7.855, 0.7, 21.612], [1.578, 0.542, 17.732], [6.916, 7.765, 17.622], [6.387, 0.695, 23.006], [5.455, 4.312, 15.623], [3.728, 5.933, 21.901], [9.2, 6.026, 19.643], [2.281, 9.435, 23.42], [10.436, 9.608, 16.053], [5.09, 5.936, 23.383], [6.595, 5.65, 18.953], [2.282, 5.932, 23.42], [6.817, 0.504, 17.563], [7.535, 5.948, 23.434], [2.285, 2.433, 23.419], [1.695, 4.457, 18.0], [5.14, 4.192, 21.418], [1.138, 7.685, 22.996], [5.136, 0.69, 21.42], [1.137, 4.185, 22.995], [2.777, 9.29, 18.059], [4.806, 9.688, 15.772], [5.093, 2.444, 23.375], [4.241, 2.513, 15.311], [8.143, 2.28, 17.838], [8.286, 6.071, 17.486], [3.984, 2.47, 19.778], [2.715, 2.483, 18.008], [4.193, 7.712, 17.814], [10.613, 4.228, 19.355], [10.383, 0.699, 21.408], [4.146, 0.895, 17.72], [10.387, 7.694, 21.413], [5.14, 7.684, 21.423], [10.34, 9.448, 23.366], [6.387, 4.195, 23.008], [8.973, 5.948, 21.901], [3.968, 9.568, 19.706], [7.858, 7.696, 21.615], [7.536, 2.446, 23.428], [7.533, 9.446, 23.425], [1.263, 9.275, 19.488], [5.312, 4.156, 19.36], [6.509, 9.382, 19.545], [2.609, 0.685, 21.604], [10.341, 5.943, 23.374], [9.244, 2.401, 19.75], [8.971, 2.449, 21.897], [3.726, 9.436, 21.902], [2.467, 8.859, 16.037], [5.553, 1.088, 15.951], [9.539, 7.801, 17.81], [10.385, 4.197, 21.412], [2.614, 7.683, 21.611], [7.858, 4.202, 21.617], [2.61, 4.184, 21.606], [1.235, 2.419, 19.403], [10.343, 2.445, 23.368], [6.389, 7.692, 23.01], [3.726, 2.436, 21.897], [9.695, 7.794, 14.457], [0.24, 4.043, 15.904], [10.704, 7.542, 19.383], [9.192, 4.089, 17.807], [1.115, 6.018, 19.867], [3.39, 9.242, 14.354], [8.068, 9.393, 18.179], [2.682, 2.126, 13.855], [6.534, 1.283, 14.24], [0.464, 0.852, 16.019], [0.822, 3.326, 13.979], [9.981, 5.33, 12.987], [9.943, 5.882, 16.235], [4.26, 0.364, 13.437], [5.691, 7.724, 15.823], [1.928, 5.831, 15.857], [6.555, 2.49, 19.234], [9.377, 0.617, 17.866], [1.754, 7.848, 13.93], [7.195, 8.502, 14.897], [9.605, 2.208, 15.949], [2.983, 5.916, 17.334], [6.988, 5.603, 16.032], [4.469, 7.901, 14.014]]}, "run_times": ["melt and quench of 2 cells with the learned potential PET-MAD, 64 runs (168 atoms): 2,104 to 5,550 s each on 4 vCPUs (AMD EPYC, Intel Xeon).", "r²SCAN relaxation, 128 runs (168 atoms): 101 to 1,248 s each on 16 vCPUs (AMD EPYC, Intel Xeon).", "HSE06 single point, 4 runs (168 atoms): 422 to 907 s each on 16 vCPUs (AMD EPYC, Intel Xeon)."]}